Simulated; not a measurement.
{"formula": "AgSbS2", "space_group": "Fdd2", "property": "electric field gradients and quadrupole couplings", "method": {"name": "r²SCAN", "program": "dft", "known_error": "In our tests on 74 crystals, 83 quadrupole couplings of various elements lay typically 10% from the measured ones, and within 25% four times in five, though small ones can be far off."}, "notes": ["The gradients are for atoms at rest. Vzz is the tensor's principal value of largest size. A coupling is the size of eQVzz/h, for the isotope's tabulated quadrupole moment Q (Stone, IAEA, INDC(NDS)-0833, 2021).", "Spin–orbit coupling is left out, which can move the gradients at and beside Sb. In our tests it moved some heavy elements' by next to nothing, and Bi's in Bi₂Se₃ by over half.", "The remaining notes are on the crystal's structure and ground state.", "r²SCAN puts Cu's and Ag's filled d levels too high, so such a compound's gap is typically 0.6 to 1.1 eV too narrow, and can close.", "With spin–orbit coupling a gap in r²SCAN is usually too narrow, so it needn't be nearer the real one than the gap without."], "caution": "The crystal's structure or ground state is in some doubt; see the notes after the results.", "values": {"sites": {"Ag": {"Vzz_1e21_V_per_m2": -4.68, "asymmetry": 0.05}, "Sb": {"Vzz_1e21_V_per_m2": -17.4, "asymmetry": 0.69, "Vzz_axis": "along c", "isotope": "121Sb", "quadrupole_coupling_size_MHz": 229, "highest_NQR_line_MHz": 63.6}, "S": {"Vzz_1e21_V_per_m2": 8.61, "asymmetry": 0.68, "isotope": "33S", "quadrupole_coupling_size_MHz": 14.5, "highest_NQR_line_MHz": 7.77}}}, "structure": {"cell": {"a": 7.879, "b": 11.148, "c": 8.077}, "sites": [["Ag", "8a", 0, 0, 0], ["Sb", "8a", 0, 0, 0.4786], ["S", "16b", 0.0207, 0.251, 0.939]], "relaxed_in": "r²SCAN", "starting_structure": "a calculated one from the Alexandria database"}, "ground_state": {"method": "r²SCAN", "program": "dft", "energy_above_hull_meV_per_atom": 39, "magnetic_order": "none"}, "notes_on_the_results": {"notes": ["By Löwdin's projections, Sb's p orbital along the axis of Vzz holds 0.89 electrons, and the two across it 0.76 each on average. These counts move charge from anions to cations, so they compare only between sites with like neighbours, and to about 0.03 electron. In our tests an imbalance of under 0.2 electron followed the gradient poorly.", "The remaining notes are on the crystal's structure and ground state.", "The crystal lies 39 meV per atom above another structure of this formula, a measured one (COD 9002733) in space group C2/c."]}, "run_times": {"this_property": ["r²SCAN single point with electric field gradients (8 atoms, 245 k-points): 16 s on 4 vCPUs (AMD EPYC).", "r²SCAN single point (8 atoms, 245 k-points): 14 s on 4 vCPUs (AMD EPYC).", "Together these used 2.0 vCPU-minutes."]}}